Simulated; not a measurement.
{"formula": "Zn3Al9S16", "space_group": "R3m", "property": "optical response and colour of a metal", "method": {"name": "r²SCAN", "program": "dft", "known_error": "In our tests on 21 metals, its reflectance near 633 nm missed the measured one by 4 percentage points in the median, but by 19 to 28 in copper, TiN and AuAl₂, and in an earlier test by 38 in VN."}, "notes": ["The spectrum is that of independent particles, without local fields or spin–orbit coupling. The free electrons' damping isn't calculated, but taken as 0.1 eV. The transitions between bands are smeared by 0.1 eV, and their lifetimes, which would smooth peaks and dips, are left out.", "A reflectance is a flat surface's at normal incidence, and the colour is that of its mirror reflection in daylight. They and ε are means over polarisations. The film is free-standing and has that mean ε, and the sunlight is AM1.5G. The sphere is far smaller than the wavelength, and a value for a range is a mean over photon energy.", "The lowest plasmon is taken as the first energy at which ε₁ rises through zero with an ε₂ under 2, or under 5 if that zero is sharp. The strongest peak of energy loss can lie far higher."], "values": {"unscreened_plasma_energy_of_free_electrons_eV": 2.17, "least_unscreened_plasma_energy_over_polarisations_eV": 1.76, "polarisation_of_plasmon_and_onset": "across c", "lowest_plasmon_eV": 1.05, "interband_onset_eV": null, "width_of_clear_window_above_plasmon_eV": 3.4, "reflectance_percent": {"450 nm": 19, "550 nm": 16, "633 nm": 14, "650 nm": 13}, "permittivity_at_633_nm": {"ε1": 4.8, "ε2": 0.1}, "interband_ε2": {"0.5 eV": 8.6, "0.75 eV": 1.9, "1 eV": 0.57, "1.25 eV": 0.21, "1.5 eV": 0.14, "2 eV": 0.03, "3 eV": 0.3, "5 eV": 3.3}, "colour_CIELAB": {"L*": 47, "a*": -2, "b*": -5, "C*": 5}, "sunlight_absorbed_by_an_opaque_piece_percent": 79, "daylight_through_a_10_nm_film_percent": 93, "width_of_hyperbolic_range_eV": 0.0, "absorption_of_a_small_sphere_in_water_um2_per_um3": {"400 to 700 nm": 0.74, "700 to 1350 nm": 3.7}, "mean_interband_ε2_from_800_to_2500_nm": 1.6}, "structure": {"cell": {"a": 7.091, "c": 34.642}, "sites": [["Zn", "3a", 0, 0, 0], ["Zn", "3a", 0, 0, 0.125], ["Zn", "3a", 0, 0, 0.5003], ["Al", "3a", 0, 0, 0.3143], ["Al", "3a", 0, 0, 0.6242], ["Al", "3a", 0, 0, 0.8119], ["Al", "9b", 0.1642, 0.8358, 0.895], ["Al", "9b", 0.1651, 0.8349, 0.3961], ["S", "3a", 0, 0, 0.1929], ["S", "3a", 0, 0, 0.4332], ["S", "3a", 0, 0, 0.6902], ["S", "3a", 0, 0, 0.933], ["S", "9b", 0.1541, 0.8459, 0.7688], ["S", "9b", 0.1566, 0.8434, 0.2699], ["S", "9b", 0.1782, 0.8218, 0.0226], ["S", "9b", 0.1788, 0.8212, 0.5219]], "relaxed_in": "r²SCAN", "starting_structure": "a guess, made by putting other elements into another crystal's structure, and relaxing or resizing it with learned potentials"}, "ground_state": {"method": "r²SCAN", "program": "dft", "energy_above_hull_meV_per_atom": 31, "magnetic_order": "none"}, "notes_on_the_results": {"notes": ["The free electrons' plasma energy is 2.17 eV (2.3 across c and 1.8 along c). The plasmon is given for light polarised across c, where the crystal conducts best. With the transitions between bands, the lowest plasmon lies at 1.05 eV, where that polarisation's ε₁ rises through zero and ε₂, with the free electrons' part, is 0.66. By axis, the lowest plasmons are: 1.05 eV across c and 1.01 eV along c.", "Up to 8 eV, the mean ε₂ of the transitions between bands has local peaks of 0.59 at 2.8 eV and 14 at 6.8 eV. For light polarised across c, the ε₂ of the transitions between bands is already over 1 at 0.3 eV, the lowest energy that is looked at, so no onset is given. But it falls under 1 higher up. Counting only energies below 5 eV, it stays there longest from 0.78 eV, and that stretch ends at 4.46 eV. It stays under 1 from the plasmon up to 4.46 eV, which is a clear window of 3.40 eV.", "Between 0.5 and 5 eV, a small sphere of it in water absorbs with its most prominent peak at 0.86 eV, where its cross-section for each volume is 53 μm² per μm³ and ε is −3.2 + 1.4i for the polarisation that absorbs most. The sphere's plasmon needs ε₁ near −3.5 and a small ε₂.", "From 7.15 eV to 7.26 eV, ε₁ is negative for one polarisation and positive for another. But to count as hyperbolic it has to be larger in size than ε₂ in both, and no such range is 0.05 eV wide. Within that stretch it comes nearest at 7.16 eV, where ε is 0.06 + 11i across c and −0.07 + 11i along c.", "The remaining notes are on the crystal's structure and ground state.", "The ground state's Fermi level lies about 0.6 eV above a gap of about 2.7 eV, with 1 electron between them for every 28 atoms."]}, "run_times": {"this_property": ["r²SCAN single point with independent-particle optics (28 atoms, 108 k-points, 230 bands, k·p interpolation between the k-points): 68 s on 16 vCPUs (AMD EPYC)."]}}